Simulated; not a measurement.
{"formula": "Ag2InGaSe4", "space_group": "I-4", "property": "Pockels effect", "method": {"name": "r²SCAN perturbation theory for χ⁽²⁾, the Raman tensors and the Born charges, and r²SCAN+rVV10 finite displacements for the vibrations at Γ, in a clamped cell at 0 K and at low optical frequency", "program": "The DFT code, with our own scripts for combining those by Veithen, Gonze and Ghosez's formula", "known_error": "The error of these figures isn't known, since our tests against measurement counted no such run."}, "notes": ["The remaining notes are on the crystal's structure and ground state.", "r²SCAN+rVV10 puts Cu's and Ag's filled d levels too high, so such a compound's gap is typically 0.6 to 1.1 eV too narrow, and can close."], "caution": "Some of these results are doubtful; see the notes after them.", "structure": {"cell": {"a": 6.048, "c": 11.377}, "sites": [["Ag", "2a", 0, 0, 0], ["Ag", "2c", 0, 0.5, 0.25], ["In", "2b", 0, 0, 0.5], ["Ga", "2d", 0, 0.5, 0.75], ["Se", "8g", 0.2316, 0.2643, 0.6312]], "relaxed_in": "r²SCAN+rVV10", "starting_structure": "a calculated one from the Materials Project"}, "values": {"largest_r_pm_per_V": null, "largest_n3r_pm_per_V": null, "largest_n3r_over_the_permittivity_along_the_field_pm_per_V": null}, "ground_state": {"method": "r²SCAN+rVV10", "program": "dft", "energy_above_hull_meV_per_atom": 1, "magnetic_order": "none"}, "notes_on_the_results": {"notes": ["This run failed a check, so its figures are only in these notes, as calculated, and aren't given as values. In r²SCAN+rVV10 the least direct gap is only 0.61 eV, under our limit of 0.7 eV, below which a response of third order depends strongly on the gap, and may not be converged.", "The electrons' response keeps r²SCAN's own gap, which is about 0.6 eV on its k-mesh, though a mesh can miss the band edges. The cell is clamped, as above its acoustic resonances, so the part that a piezoelectric strain adds is left out.", "r in pm/V, with its electrons' and its ions' parts in brackets, and x, y and z along a, b and c: r₄₁ = −4.11 (−2.90, −1.20), r₆₃ = −3.65 (−2.91, −0.74), r₅₁ = +1.45 (+1.35, +0.10), r₁₃ = +1.23 (+1.35, −0.12), and symmetry gives the rest.", "The largest coefficient for any polarisation of the light and direction of the field is 4.86 pm/V, for light polarised at θ = 52° from z and φ = −36° from x, and a field at θ = 60° from z and φ = −35° from x. The clamped permittivity along that field is 10.8.", "Of that coefficient, taken as positive, the electrons give +3.67 pm/V and the ions +1.19. The ions' largest parts come from the vibrations at 122 cm⁻¹ (+0.57 pm/V, with its kinetic energy 49% on Ag, 25% on Se, 14% on Ga and 12% on In), 159 cm⁻¹ (+0.47 pm/V, with 69% on Se and 29% on Ag) and 149 cm⁻¹ (+0.35 pm/V, with 71% on Se and 19% on Ag).", "The electrons' refractive index n at low frequency is 2.830 for light polarised across c and 2.832 along it. A field E changes the refractive index n by −n³rE/2.", "The product n³r reaches 110 pm/V, for about the same light and field as r.", "The ratio of n³r to the clamped permittivity along the field reaches 10.2 pm/V, for about the same light and field as r."]}, "run_times": {"this_property": ["r²SCAN DFPT Raman tensors and χ⁽²⁾ with their ground state (8 atoms, 4×4×4 k-mesh, 7×7×7 k-mesh for the density and further k-points of its own for the field's response): 13 min on 16 vCPUs (AMD EPYC).", "r²SCAN+rVV10 finite-difference Γ-point phonons with their ground state (8 atoms, 200 k-points): 2.6 min on 16 vCPUs (AMD EPYC).", "r²SCAN DFPT permittivity and Born charges with their ground state (8 atoms, 200 k-points, further k-points of its own for the field's response): 78 s on 16 vCPUs (AMD EPYC).", "Together these used 4.5 vCPU-hours."]}}